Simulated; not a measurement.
{"formula": "Tl3LaSm2Te6", "space_group": "C2/m", "property": "Bader charges", "method": {"name": "r²SCAN+rVV10, with Bader's analysis of the density", "program": "our DFT code", "known_error": "In our tests on ten compounds of lanthanides with 4f in the core, our DFT code's charge on the lanthanide was 0.03 to 0.08 e higher than VASP's, and no other element's differed by more."}, "notes": ["A Bader charge is not an oxidation state: in a salt it's usually smaller, and in an alloy it also counts how the atoms share the space.", "Our own script averages the atoms' charges, and gives any maximum of the density on a bond between two like atoms of a non-metal or metalloid to those atoms.", "The values leave out spin–orbit coupling.", "The remaining notes are on the crystal's structure and ground state.", "Sm is calculated as trivalent, with its 4f electrons held in the core, so their moment and levels are left out. Its PAW file is pslibrary's, regenerated with an added f projector that was set by agreement with VASP.", "Sm's empty 4f level may really lie below the conduction band, and narrow the gap.", "Without spin–orbit coupling, a narrow gap in r²SCAN+rVV10 of a compound of Sb, Te, Hg or Tl can be too wide as well as too narrow.", "The ground state's values with spin–orbit coupling are our DFT code's without it, plus the changes that VASP finds in r²SCAN, since our DFT code can't add it with our PAW files that hold 4f electrons in the core."], "structure": {"cell": {"a": 7.844, "b": 13.584, "c": 8.479, "beta": 107.95}, "sites": [["Tl", "2a", 0, 0, 0], ["Tl", "4g", 0, 0.3354, 0], ["La", "2d", 0, 0.5, 0.5], ["Sm", "4h", 0, 0.167, 0.5], ["Te", "4i", 0.2328, 0, 0.7205], ["Te", "8j", 0.2446, 0.3297, 0.7228]], "relaxed_in": "r²SCAN+rVV10", "starting_structure": "a calculated one from the Alexandria database"}, "values": {"mean_charges_e": {"Tl": 0.49, "La": 1.72, "Sm": 1.74, "Te": -1.12}, "mean_basin_volumes_Å3": {"Tl": 32.3, "La": 23.6, "Sm": 20.3, "Te": 44.8}}, "ground_state": {"method": "r²SCAN+rVV10", "program": "our DFT code", "energy_above_hull_meV_per_atom": 1, "magnetic_order_without_4f_moments": "none"}, "run_times": {"this_property": ["Our DFT code, r²SCAN+rVV10 single point with Bader charges (12 atoms, 100 k-points): 24 s on 16 vCPUs (Intel Xeon)."]}}